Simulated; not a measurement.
{"formula": "Ag2BeGeSe4", "space_group": "I-4", "property": "surface energy and band edges", "of": {"face": "(1 0 3)", "terminations": ["half a plane of Se, with Ge at 0.58 Å beneath it as cut", "half a plane of Se, with Ag at 0.17 Å beneath it as cut"]}, "method": {"name": "r²SCAN on a slab", "program": "dft"}, "notes": ["The cut leaves half of one plane on each side, and a face that ends in a whole plane can have very different values.", "The cut breaks 4.9 Ag–Se (2.65 to 2.66 Å), 2.4 Be–Se (2.24 Å) and 2.4 Ge–Se (2.39 Å) bonds per nm², for the two new faces together.", "The slab's two sides differ, so its energy and stress are their means, and any pair of numbers is in the order of the terminations.", "The slab is bare and stoichiometric. A learned potential (PET-OMat) chose its cut.", "The remaining notes are on the crystal's structure and ground state.", "r²SCAN puts Cu's and Ag's filled d levels too high, so such a compound's gap is typically 0.6 to 1.1 eV too narrow, and can close."], "caution": "Some of these results are doubtful; see the notes after them.", "values": {"mean_surface_energy_J_per_m2": null, "ionisation_energy_eV": null, "electron_affinity_eV": null}, "structure": {"cell": {"a": 5.937, "c": 10.444}, "sites": [["Ag", "2a", 0, 0, 0], ["Ag", "2c", 0, 0.5, 0.25], ["Be", "2b", 0, 0, 0.5], ["Ge", "2d", 0, 0.5, 0.75], ["Se", "8g", 0.2022, 0.2414, 0.6183]], "relaxed_in": "r²SCAN", "starting_structure": "a calculated one from the Alexandria database", "slab": {"atoms": 96, "thickness_A": 18.0, "surface_cell": {"a": 10.74, "b": 11.87, "gamma": 74.0}}}, "ground_state": {"method": "r²SCAN", "program": "dft", "energy_above_hull_meV_per_atom": 8, "magnetic_order": "none"}, "notes_on_the_results": {"notes": ["As cut, the slab has an electric field inside, from a polar cut or from charge that passes between its sides, and it wasn't relaxed. Another termination of this face needn't have one. Such a field tilts a slab's levels, and makes its energy depend on its thickness. So its figures are unreliable, and none is given as a value."], "on_the_method": {"known_error": "None applies, since it gives no value."}}, "run_times": {"this_property": ["The learned potential PET-OMat, first guess at the structure, which DFT may not use (8 atoms): 7 s on 4 vCPUs (Intel Xeon).", "The learned potential PET-OMat, screening and relaxations of candidate slabs, 4 runs (at most 128 atoms): from 69 s (1 face) to 5.2 min (14 faces) on 16 vCPUs, summing to 10 min.", "r²SCAN single point, 28 runs: from 16 s (32 atoms, 6 k-points, cell with vacuum) to 12 min (96 atoms, 30 k-points, cell with vacuum) on 16 vCPUs (AMD EPYC), summing to 79 min.", "r²SCAN single point, 11 runs: from 14 s (8 atoms, 64 k-points) to 1.8 min (32 atoms, 15 k-points, cell with vacuum) on 4 vCPUs, summing to 6.1 min.", "r²SCAN relaxation in a fixed cell, 5 runs (cell with vacuum): from 40 s (24 atoms, 9 k-points, 6 steps) to 3.5 min (48 atoms, 12 k-points, 7 steps) on 16 vCPUs, summing to 9.0 min.", "HSE06 single point with band energies (8 atoms, 75 k-points, bands at 3 k-points): 24 s on 16 vCPUs (AMD EPYC).", "r²SCAN single point with band energies, 2 runs (8 atoms, bands at 1 k-point): 10 s (75 k-points) and 10 s (4×4×4 k-mesh) on 4 vCPUs (AMD EPYC).", "r²SCAN single point with band energies (48 atoms, 15 k-points, bands at 22 k-points, cell with vacuum): 2.3 min on 16 vCPUs (AMD EPYC).", "HSE06 single point, 2 runs (cell with vacuum): 14 min (24 atoms, 9 k-points) and 20 min (32 atoms, 6 k-points) on 16 vCPUs (AMD EPYC).", "Together these used 36 vCPU-hours.", "These runs were for 8 cuts of its faces together."]}}